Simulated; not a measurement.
{"formula": "CsBa2Cr2H11", "space_group": "I4/mmm", "property": "magnetocrystalline anisotropy and orbital moments", "method": {"name": "r²SCAN with spin–orbit coupling, in the projected form, by second variation", "program": "dft", "known_error": "On insulators with first-row d³ or high-spin d⁵ ions in our tests, it missed the measured anisotropy by up to 0.35 meV per magnetic atom. On eight of those in the DFT code, second variation missed by up to 0.13 meV, which was half of that crystal's measured value, and gave the wrong sign for one with a tiny anisotropy. r²SCAN has no unique form for spins that can tilt. On 60 random magnets with small cells, in the DFT code but with older PAW data and coarser k-meshes, the spin–orbit part in its multicollinear form, which we trust less, differed from the projected form's by a median of 21%, and had the other sign for 6. In the projected form, second variation came within 10% of self-consistent runs for 56 of the 58 of those that had both."}, "notes": ["The anisotropy is for 0 K, and includes the dipolar energy. We haven't tested the orbital moments against measurements.", "The remaining notes are on the crystal's structure and ground state.", "r²SCAN can choose the wrong magnetic order, or give one to a crystal that really has none."], "caution": "Some of these results are doubtful; see the notes after them.", "structure": {"cell": {"a": 5.934, "c": 14.252}, "sites": [["Cs", "2a", 0, 0, 0], ["Ba", "4d", 0, 0.5, 0.25], ["Cr", "4e", 0, 0, 0.3784], ["H", "2b", 0, 0, 0.5], ["H", "4e", 0, 0, 0.2565], ["H", "16m", 0.2058, 0.2058, 0.3689]], "relaxed_in": "r²SCAN", "starting_structure": "a guess, made by putting other elements into another crystal's structure, and relaxing or resizing it with learned potentials"}, "values": {"anisotropy_constant_MJ_per_m3": -0.014, "anisotropy_energy_meV_per_magnetic_atom": -0.011, "easy_plane_at_right_angles_to": "c", "direction_is_clear_of_the_known_error": false, "orbital_moments_μB": {"spins along c": {"Cr": -0.021}, "spins along a": {"Cr": -0.017}}}, "ground_state": {"method": "r²SCAN", "program": "dft", "energy_above_hull_meV_per_atom": 0, "magnetic_order": "antiferromagnetic"}, "notes_on_the_results": {"notes": ["In the calculated order, spins are opposed in all of the Cr–Cr pairs at 3.46 Å. The real crystal's pattern can be another.", "Spin–orbit coupling is added to the collinear state by second variation. In r²SCAN the spin moments within atomic spheres are Cr ±2.12 μB. Without spin–orbit coupling, and on a rough k-mesh, the gap is about 3.3 eV.", "The spins come out lying in the plane at right angles to c. Along c they cost 0.0109 meV per magnetic atom more, so K = −0.0139 MJ/m³. K is less than semilocal functionals usually miss by in an insulator, so which direction is easier isn't settled.", "In meV per magnetic atom, the energy along a less that along c is made of +0.0089 from spin–orbit coupling in second variation and −0.0198 from the dipolar fields between the atoms (without a sample's shape). Half the change in each element's spin–orbit energy is Cs +0.0042, Ba +0.0065, Cr −0.0022, H +0.0000. That splits what two elements cause together equally between them, and would add up to the first part if second order were exact.", "Orbital moments are means over a site's atoms, projected on orthogonalised (Löwdin) atomic orbitals, in second variation, and positive where parallel to the atom's spin.", "The dipolar part is summed over the spin density of the run without spin–orbit coupling. It leaves out each atom's field on itself, taking an atom to be all the points that lie nearest to it. With touching spheres as the atoms, it would be −0.0200 meV per magnetic atom, in place of −0.0198.", "In its projected form, r²SCAN sees the spin density only along the direction that is being tested, so a tilt of the spins away from that direction has no exchange field.", "The finest k-mesh has 256 points, with a smearing of 0.05 eV. The directions are compared by their free energies at that smearing. The PAW data and the cutoff, of 561 eV, are the defaults of the DFT code.", "The remaining notes are on the crystal's structure and ground state.", "Without a U, the gap in r²SCAN of a compound with moments on an open d shell can be several times too narrow."]}, "run_times": {"this_property": ["r²SCAN single point (16 atoms, 32 k-points, spin-polarised): 25 s on 4 vCPUs (Intel Xeon).", "NumPy and SciPy, dipolar sum over the spin density: 17 s on 4 vCPUs (Intel Xeon).", "r²SCAN single point with force-theorem magnetic anisotropy, continued from the converged state, 2 runs (16 atoms, 32 k-points, spin-polarised): 54 s and 2.1 min (256-point k-mesh for the non-self-consistent bands) on 4 vCPUs (Intel Xeon).", "Together these used 15 vCPU-minutes."]}}